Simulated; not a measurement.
{"formula": "Ag3TeS", "space_group": "P-1", "property": "Bader charges", "method": {"name": "r²SCAN, with Bader's analysis of the density", "program": "our DFT code", "known_error": "In our tests on over 100 crystals, our DFT code's and VASP's mean charges of an element differed by 0.01 e in the median, and by about 0.3 e at most, in perchlorates, where our DFT code's match a calculation with all the electrons."}, "notes": ["A Bader charge is not an oxidation state: in a salt it's usually smaller, and in an alloy it also counts how the atoms share the space.", "Our own script averages the atoms' charges, and gives any maximum of the density on a bond between two like atoms of a non-metal or metalloid to those atoms.", "Electrons between the atoms, as in an electride, count as an atom's unless the density has a maximum there.", "The values leave out spin–orbit coupling."], "values": {"mean_charges_e": {"Ag": 0.29, "Te": -0.13, "S": -0.72}, "mean_basin_volumes_Å3": {"Ag": 19.5, "Te": 31.9, "S": 24.5}}, "structure": {"cell": {"a": 5.911, "b": 6.829, "c": 7.213, "alpha": 61.17, "beta": 68.93, "gamma": 67.27}, "sites": [["Ag", "2i", 0.0718, 0.2389, 0.1248], ["Ag", "2i", 0.1205, 0.1809, 0.6025], ["Ag", "2i", 0.3848, 0.8637, 0.9666], ["Te", "2i", 0.36, 0.8584, 0.4176], ["S", "2i", 0.1334, 0.5812, 0.184]], "relaxed_in": "r²SCAN", "starting_structure": "a calculated one from the Alexandria database"}, "ground_state": {"method": "r²SCAN", "program": "our DFT code", "energy_above_hull_meV_per_atom": 59, "magnetic_order": "none"}, "run_times": {"this_property": ["Our DFT code, r²SCAN single point with Bader charges (10 atoms, 441 k-points): 26 s on 16 vCPUs (AMD EPYC)."]}}